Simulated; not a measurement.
{"formula": "Sr12Sn4N3", "space_group": "P4/mmm", "property": "Bader charges", "method": {"name": "r²SCAN, with Bader's analysis of the density", "program": "our DFT code", "known_error": "In our tests on over 100 crystals, our DFT code's and VASP's mean charges of an element differed by 0.01 e in the median, and by about 0.3 e at most, in perchlorates, where our DFT code's match a calculation with all the electrons."}, "notes": ["Sites are numbered by element in the order of the structure's list, and are given only where an element's atoms differ by 0.05 e or more.", "A Bader charge is not an oxidation state: in a salt it's usually smaller, and in an alloy it also counts how the atoms share the space.", "Our own script averages the atoms' charges, and gives any maximum of the density on a bond between two like atoms of a non-metal or metalloid to those atoms.", "Electrons between the atoms, as in an electride, count as an atom's unless the density has a maximum there.", "The values leave out spin–orbit coupling.", "The remaining notes are on the crystal's structure and ground state.", "r²SCAN can give a metal moments that are too large, or that the real one lacks, and can choose the wrong order."], "caution": "The crystal's structure or ground state is in some doubt; see the notes after the results.", "structure": {"cell": {"a": 5.246, "c": 21.16}, "sites": [["Sr", "2e", 0, 0.5, 0.5], ["Sr", "2f", 0, 0.5, 0], ["Sr", "2g", 0, 0, 0.1225], ["Sr", "2g", 0, 0, 0.3629], ["Sr", "4i", 0, 0.5, 0.2454], ["Sn", "2h", 0.5, 0.5, 0.1246], ["Sn", "2h", 0.5, 0.5, 0.3832], ["N", "1a", 0, 0, 0], ["N", "2g", 0, 0, 0.2497]], "relaxed_in": "r²SCAN", "starting_structure": "a calculated one from the Materials Project"}, "values": {"mean_charges_e": {"Sr": 1.29, "Sn": -2.26, "N": -2.0}, "charges_of_unlike_sites_e": {"Sr1": 1.11, "Sr2": 1.35, "Sr3": 1.34, "Sr4": 1.24, "Sr5": 1.34, "Sn1": -2.18, "Sn2": -2.33}, "mean_basin_volumes_Å3": {"Sr": 22.1, "Sn": 61.5, "N": 21.2}, "electrons_outside_the_atoms_per_formula_unit": 0.42}, "ground_state": {"method": "r²SCAN", "program": "our DFT code", "energy_above_hull_meV_per_atom": 38, "magnetic_order": "ferromagnetic", "kind_of_order_is_decided_in_this_method": false}, "notes_on_the_results": {"notes": ["The density has maxima away from the nuclei, whose 0.42 electrons per formula unit belong to no atom.", "The remaining notes are on the crystal's structure and ground state.", "The magnetic order is undecided, since the lowest states are too close to rank with confidence."]}, "run_times": {"this_property": ["Our DFT code, r²SCAN single point with Bader charges (19 atoms, 196 k-points, spin-polarised): 66 s on 16 vCPUs (AMD EPYC)."]}}